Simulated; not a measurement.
{"material": "amorphous Ge₂₉Sb₁₇Se₃₀Te₂₄", "family": "infrared chalcogenide glasses", "design": {"base": "Se", "second": "Ge", "second_percent": 29, "third": "Sb", "third_percent": 17, "fourth": "Te", "fourth_percent": 24}, "nominal_atomic_percent": {"Ge": 29.0, "Sb": 17.0, "Se": 30.0, "Te": 24.0}, "method": "One cell of this glass, which learned potentials quenched from the melt and DFT then relaxed. One cell's values scatter about the glass's. The melts were cooled under a load, which was chosen to bring six trial glasses near their measured densities. So fast a quench leaves more disorder than a real glass has, and the composition may really crystallise or unmix. VASP then calculated the cells in r²SCAN+rVV10 at one k-point, without spin. A cell counts as relaxed if no force is over 0.15 eV/Å. A learned potential proposes how the ions follow a strain or a field, and directions in which it slides are pinned. That can leave one cell's modulus a fifth too high. The moduli are Voigt's averages, an upper bound. Neighbours are counted within 0.4 Å of the sum of their covalent radii but not across four-membered rings, and their means are over the atoms. The mean bond length averages each kind of bond's median. The formation energy is from the elements' crystals and molecules, whose runs had their own cutoff and k-meshes, with no correction. The electrons' responses are plain r²SCAN's. The spectrum is of independent electrons on a finer mesh, with the empty bands raised by HSE06's shift. Tauc's line is fitted where α is 100,000 to 400,000 per cm. The index is at 1550 nm, from that spectrum alone. The index leaves out the defects' absorption, below the Tauc gap or under 0.25 eV in r²SCAN. A nearly gapless cell's index can be a fifth from the others'.", "check_against_measurements": {"summary": "Against measurements on chalcogenide films and glasses, this method's mean error, and its root-mean-square error in a change, were: density 3% low and 4% (32 cases, and 1 with no value); Young's modulus 14% low and 20% (32 cases); index 7% high and 11% (18 cases); dielectric constant κ 4% high and 24% (8 cases, and 2 with no value); Tauc gap 22% low and 29% (27 cases). Over amorphous materials of all sorts, they were 1% high and 2% for 50 bond lengths, and 1% high and 13% for 53 coordination numbers. Between like materials the Tauc gap did no better than predicting no change. There were too few cases to judge dielectric constant κ. No formation energy or thermal conductivity was compared.", "properties": {"density": {"bar": "met", "least_change_taken_as_resolved": "10%"}, "Young's modulus": {"bar": "missed, with an error in a change of 20%, against a bar of 13% and 44% for predicting no change", "least_change_taken_as_resolved": "22%"}, "refractive index": {"bar": "missed, with an error in a change of 11%, against a bar of 3.5% and 22% for predicting no change", "least_change_taken_as_resolved": "13%"}, "mean bond length": {"bar": "missed, with an error in a change of 2.7% among films, against a bar of 2% and 22% for predicting no change", "least_change_taken_as_resolved": "4%"}, "mean coordination number": {"bar": "missed, with an error in a change of 13% (15% among films), against a bar of 10% and 69% for predicting no change", "least_change_taken_as_resolved": "17%"}}, "failed": {"Tauc gap, between like materials": "an error in a change of 29%, against a bar of 9% and 24% for predicting no change"}}, "atoms_in_the_cell": {"Ge": 28, "Sb": 16, "Se": 29, "Te": 23}, "density_g_per_cm3": 5.344, "youngs_modulus_gpa": 27.429, "mean_coordination": 2.833, "mean_bond_length_angstrom": 2.662, "formation_energy_ev_per_atom": -0.066, "static_dielectric_constant": 33.265, "refractive_index": 4.552, "tauc_gap_ev": 0.544, "bulk_modulus_gpa": 20.839, "shear_modulus_gpa": 10.709, "electronic_dielectric_constant": 15.986, "hse06_gap_between_levels_at_gamma_ev": 0.727, "failures": [], "structure_from_the_learned_potential": {"cubic_cell_side_angstrom": 14.108, "positions_angstrom": {"Ge": [[8.816, 13.47, 5.396], [6.565, 10.439, 7.182], [0.831, 11.863, 7.73], [7.656, 10.496, 10.895], [4.952, 14.086, 12.921], [0.816, 3.216, 2.755], [12.651, 4.017, 9.585], [0.087, 2.02, 9.192], [5.297, 3.73, 10.958], [5.114, 7.468, 9.636], [13.593, 8.569, 9.664], [11.703, 1.47, 6.481], [3.529, 6.404, 12.911], [4.975, 4.794, 6.94], [0.499, 11.369, 11.723], [9.557, 14.037, 12.463], [1.081, 10.619, 3.761], [13.607, 13.865, 2.7], [3.171, 5.978, 3.339], [10.992, 11.177, 11.796], [3.643, 13.93, 2.04], [4.449, 11.043, 8.321], [5.198, 10.933, 1.048], [7.209, 13.852, 2.065], [9.587, 9.418, 5.025], [1.257, 9.34, 8.02], [1.018, 0.636, 11.074], [2.47, 8.079, 6.169]], "Sb": [[9.333, 10.089, 0.32], [9.16, 3.525, 3.633], [13.955, 6.682, 1.362], [10.083, 6.63, 2.282], [12.001, 2.575, 13.408], [2.115, 4.255, 6.974], [9.297, 3.487, 10.391], [7.466, 5.784, 4.431], [8.495, 2.975, 7.503], [8.276, 3.076, 0.831], [3.552, 9.776, 4.392], [7.099, 14.04, 9.198], [12.864, 6.517, 12.806], [12.534, 11.997, 1.097], [7.23, 6.503, 12.753], [12.194, 11.664, 5.703]], "Se": [[6.734, 12.829, 6.725], [5.434, 4.827, 13.654], [7.591, 5.55, 7.02], [13.348, 0.322, 7.733], [5.511, 1.282, 0.966], [9.83, 0.307, 7.469], [2.366, 4.59, 1.533], [9.434, 12.167, 10.178], [11.866, 8.314, 1.555], [5.324, 12.347, 10.194], [0.701, 1.321, 1.308], [13.595, 9.531, 5.206], [4.632, 7.274, 6.841], [7.721, 9.134, 8.733], [2.357, 2.139, 8.437], [1.331, 6.399, 4.832], [10.413, 10.344, 7.061], [3.181, 9.413, 9.585], [3.823, 8.031, 2.377], [12.789, 10.892, 10.029], [3.441, 12.416, 14.062], [3.09, 12.126, 6.704], [1.094, 12.969, 4.246], [9.888, 1.049, 0.81], [1.859, 12.682, 10.044], [10.323, 7.152, 4.893], [7.134, 5.499, 10.279], [11.134, 1.522, 11.077], [5.391, 12.424, 3.126]], "Te": [[13.364, 13.64, 12.756], [3.286, 5.481, 10.327], [0.85, 8.156, 11.889], [4.964, 4.22, 4.219], [11.286, 3.971, 6.768], [6.98, 9.444, 4.827], [14.082, 5.73, 8.108], [9.769, 8.689, 11.903], [0.621, 10.283, 1.222], [7.516, 1.674, 11.791], [5.264, 8.549, 12.388], [12.615, 4.388, 2.353], [1.35, 2.306, 5.089], [7.728, 8.124, 1.619], [7.326, 12.034, 13.762], [11.609, 1.025, 3.882], [10.066, 4.806, 13.464], [5.623, 2.23, 8.34], [0.054, 4.124, 12.053], [3.029, 1.812, 12.304], [10.57, 11.22, 3.299], [7.317, 1.555, 4.529], [11.47, 7.188, 9.373]]}}, "structure_relaxed_by_dft": {"cubic_cell_side_angstrom": 14.196, "positions_angstrom": {"Ge": [[8.694, 13.593, 5.316], [6.644, 10.496, 7.211], [0.848, 11.935, 7.751], [7.773, 10.546, 10.916], [5.032, 13.966, 12.837], [0.762, 3.304, 2.749], [12.786, 4.12, 9.714], [0.073, 2.064, 9.27], [5.402, 3.676, 10.872], [5.085, 7.48, 9.709], [13.689, 8.624, 9.807], [11.769, 1.49, 6.549], [3.666, 6.375, 13.018], [4.979, 4.871, 7.049], [0.592, 11.434, 11.75], [9.716, 14.054, 12.425], [1.101, 10.749, 3.806], [13.679, 14.027, 2.749], [3.137, 6.128, 3.344], [11.126, 11.173, 11.913], [3.632, 13.887, 1.763], [4.504, 11.04, 8.333], [5.246, 10.864, 0.942], [7.348, 13.769, 1.944], [9.729, 9.568, 5.069], [1.235, 9.379, 8.105], [1.077, 0.613, 11.089], [2.41, 8.152, 6.219]], "Sb": [[9.412, 10.143, 0.329], [9.003, 3.374, 4.036], [13.976, 6.786, 1.456], [10.117, 6.737, 2.374], [12.054, 2.542, 13.518], [2.107, 4.298, 6.976], [9.369, 3.574, 10.523], [7.428, 5.809, 4.485], [8.679, 3.191, 7.513], [8.333, 3.092, 1.103], [3.565, 9.896, 4.498], [7.173, 14.121, 9.238], [12.969, 6.465, 12.957], [12.642, 12.124, 1.139], [7.27, 6.49, 12.861], [12.338, 11.875, 5.776]], "Se": [[6.714, 12.905, 6.77], [5.532, 4.801, 13.764], [7.596, 5.723, 7.089], [13.424, 0.336, 7.785], [5.607, 1.071, 0.794], [9.778, 0.383, 7.383], [2.265, 4.758, 1.519], [9.581, 12.367, 10.328], [11.841, 8.426, 1.542], [5.459, 12.28, 10.219], [0.615, 1.388, 1.304], [13.641, 9.68, 5.191], [4.579, 7.342, 6.911], [7.908, 9.247, 8.738], [2.326, 2.209, 8.472], [1.281, 6.48, 4.854], [10.498, 10.575, 7.099], [3.191, 9.458, 9.649], [3.845, 8.202, 2.415], [12.9, 10.957, 10.108], [3.501, 12.257, 13.91], [3.124, 12.217, 6.762], [1.077, 13.098, 4.29], [9.635, 0.885, 1.028], [1.913, 12.77, 10.024], [10.432, 7.298, 4.945], [7.203, 5.518, 10.343], [11.281, 1.604, 11.11], [5.195, 12.345, 2.986]], "Te": [[13.511, 13.671, 12.767], [3.322, 5.449, 10.389], [0.827, 8.128, 12.069], [4.938, 4.347, 4.246], [11.541, 4.027, 7.027], [7.103, 9.62, 4.785], [0.064, 5.82, 8.205], [9.932, 8.715, 11.9], [0.64, 10.392, 1.272], [7.674, 1.643, 11.843], [5.321, 8.568, 12.458], [12.631, 4.471, 2.441], [1.388, 2.34, 5.052], [7.746, 8.258, 1.639], [7.412, 12.027, 13.775], [11.592, 1.019, 3.932], [10.075, 4.703, 13.643], [5.755, 2.224, 8.328], [0.098, 3.987, 12.472], [3.126, 1.672, 12.322], [10.626, 11.499, 3.363], [7.014, 1.404, 4.36], [11.518, 7.343, 9.439]]}}, "run_times": ["melt and quench on a learned NEP in LAMMPS, and an anneal on PET-MAD-S 1.6, 6 runs (96 to 104 atoms): 1,001 to 1,890 s each on 4 vCPUs (AMD EPYC).", "r²SCAN+rVV10 relaxation in VASP, 6 runs (96 to 104 atoms): 545 to 997 s each on 16 vCPUs (AMD EPYC).", "r²SCAN response to a field in VASP, 4 runs (96 to 104 atoms): 1,821 to 3,554 s each on 16 vCPUs (AMD EPYC).", "r²SCAN+rVV10 force constants in VASP, 4 runs (96 to 104 atoms): 467 to 768 s each on 16 vCPUs (AMD EPYC, Intel Xeon).", "r²SCAN+rVV10 elastic constants in VASP, 6 runs (96 to 104 atoms): 756 to 1,516 s each on 16 vCPUs (AMD EPYC, Intel Xeon).", "HSE06 levels in VASP, 4 runs (96 to 104 atoms): 196 to 276 s each on 16 vCPUs (AMD EPYC).", "r²SCAN optical spectrum in VASP, 4 runs (96 to 104 atoms): 477 to 644 s each on 16 vCPUs (AMD EPYC)."]}